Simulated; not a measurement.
{"material": "I4/mmm Mn₂Au(001) on Pm-3m CoAl(110)", "family": "joints between two conductors", "design": {"substrate": "CoAl", "film": "Mn2Au", "fit": 1}, "method": "One abrupt interface between two stoichiometric slabs in vacuum, at 0 K, with the film strained to the substrate. Indices are on the axes of each space group's standard setting. Each crystal was relaxed beforehand in r²SCAN+rVV10 in VASP. The learned potential PET-MAD ranked its faces and endings, and with D3 chose the arrangement, and but for magnetic metals and some other magnets set the film's thinning and inner displacements and each slab's far face, which DFT holds as they are. r²SCAN+rVV10 in our DFT code (PAW, 480 eV, dipole correction) relaxed up to 6 Å on each side of the interface, and the same atoms of each slab alone, for up to three pairs of endings. The values are those of the pair with the highest work of separation less the cost of its two cuts, which is the potential's less what the bare slabs gain in DFT. CoAl, which isn't taken to be a magnet, has no spin as a bare slab in those relaxations. Where that lowers it, the joined cell is also started from the lowest slab's spins, in both directions. Each cell's lowest state counts, and those single points give the energies and the levels.", "check_against_measurements": {"summary": "The works were compared with published values for 30 pairs. The 6 pairs of solid elements, whose values rest on estimated surface energies, were 0.27 J/m² off (root mean square), but the 24 of a metal on a carbide, nitride or boride, mostly measured as liquid drops and then raised by 28% (the median by which the solid metals' calculated surface energies exceed their liquids' measured surface tensions), were 1.3 J/m² too high on average, and their differences hardly beat predicting none (1.15 against 1.26 J/m²). The work functions of 41 faces, nearly all of elements, were 0.31 eV off, and 0.11 eV too low on average. Works between other compounds, and the distance, are unchecked. About a fifth of the library was added after this comparison: most of its magnets, ordered alloys and semimetals, every crystal of over 24 atoms, and those with Pr, Nd or a noble gas.", "properties": {"work of separation": {"bar": "missed, with an error in a change of 1.18 J/m², against a bar of 0.45 and 1.44 for predicting no change", "least_change_taken_as_resolved": "1.45 J/m²"}, "contact potential": {"bar": "missed, with an error in a change of 0.41 eV, against a bar of 0.30 and 0.82 for predicting no change", "least_change_taken_as_resolved": "0.45 eV"}}}, "warnings": ["r²SCAN often makes a magnetic metal's moments too large, as it may Mn₂Au's.", "Nothing tests how far the two crystals would react in time, or whether this interface could be grown. Other faces, endings or oxygen contents can give very different values."], "caution": "Some of these results are doubtful; see the notes after them.", "substrate": {"formula": "CoAl", "space_group": "Pm-3m", "lattice_lengths_A": [2.817, 2.817, 2.817], "face": "(110)", "cells_in_the_ending": 1, "outer_planes_before_relaxing": "CoAl, CoAl at 2.0 Å", "on_the_relaxed_bare_face": "each element's outermost atom lies at a depth of 0.0 Å for Al and 0.2 Å for Co", "bare_work_function_eV": null}, "film": {"formula": "Mn2Au", "space_group": "I4/mmm", "lattice_lengths_A": [3.306, 3.306, 8.453], "face": "(001)", "cells_in_the_ending": 1, "outer_planes_before_relaxing": "Mn, Mn at 1.4 Å, Au at 2.8 Å", "on_the_relaxed_bare_face": "each element's outermost atom lies at a depth of 0.0 Å for Mn and 2.8 Å for Au", "space_group_note": "The group is that without the spins. The cell was relaxed in a magnetic order of lower symmetry.", "note": "The lattice lengths are the unstrained crystal's, and the bare levels the strained film's.", "bare_work_function_eV": 3.97}, "fit": "6 cells of Mn₂Au(001) on 6 of CoAl(110), with [010] along [1-12], in 67.3 Å² and 126 atoms; the film is strained by +4.3% and −1.6% in the plane and −1.5% along its normal", "values": {"work_of_separation_J_per_m2": 3.19, "shortest_distance_across_A": 2.26, "contact_potential_eV": null}, "standard_errors": {}, "definitions": {"work_of_separation_J_per_m2": "The energy to part the interface into two relaxed slabs, with the film still strained.", "shortest_distance_across_A": "The shortest distance between an atom of the substrate and one of the film.", "contact_potential_eV": "The film's work function less the substrate's, on the bare faces that join."}, "search": ["the learned potential PET-MAD, with D3's dispersion, relaxed 32 placings of 2 pairs of endings, and has a work of separation of 4.38 J/m² for this one", "CoAl ends, before relaxing and in one cell of its face, in CoAl, CoAl at 2.0 Å", "Mn₂Au ends, before relaxing and in one cell of its face, in Mn, Mn at 1.4 Å, Au at 2.8 Å", "the potential has no spin, and was given V in place of Mn", "in the search, magnetic Mn₂Au kept its bulk's structure throughout"], "other_endings": ["1 more pair of endings gave no result in DFT"], "bonding": "shortest distance across 2.26 Å (Mn–Co, the film's atom first); contacts within 1.17 times their covalent radii and 0.7 Å of both atoms' shortest: Mn–Co 14.9 per nm² at 2.26–3.08 Å, Mn–Al 13.4 per nm² at 2.38–2.76 Å", "magnetism": ["bulk Mn₂Au is antiferromagnetic, with 4.0 µB on Mn, which came lowest from 8 collinear starts in VASP's r²SCAN before it was relaxed, by 216 meV for each magnetic atom; longer and non-collinear orders weren't tried, and the real crystal's may differ", "in our DFT code, by Hirshfeld's partition and not in VASP's spheres, its magnetic atoms nearest the interface have 3.5 to 3.7 µB on Mn, against 4.4 µB on Mn at the bare face; inside the slab they have 3.9 µB on Mn", "Mn₂Au's cells are counted as magnetic ones, and its slab's moments needn't cancel", "in their lowest states, the joined cell has −2.5 µB, and its parts −0.8"], "moments_of_the_structures_atoms_bohr_magnetons": [-1.09, 0.01, 0.12, 0.03, 0.2, -0.0, -0.18, -0.01, -0.09, -0.01, 1.2, -0.03, -1.09, 0.01, -0.36, 0.01, 0.29, -0.0, 0.42, 0.0, -0.47, -0.01, -0.23, -0.03, -1.09, 0.01, 0.14, 0.03, 0.3, -0.0, -0.12, -0.01, -0.47, -0.01, 0.97, -0.01, -1.09, 0.01, -0.36, 0.01, 0.21, -0.0, 0.42, -0.0, -0.09, -0.01, -0.2, -0.06, 1.03, 0.0, 0.13, 0.01, -0.51, 0.01, -0.17, -0.0, 0.52, -0.03, 1.2, -0.06, 1.03, 0.01, 0.14, 0.01, -0.51, 0.01, -0.14, 0.0, 0.51, -0.02, 0.96, -0.03, -0.13, -4.07, 3.88, -0.02, -3.92, 3.91, 0.01, -3.96, 3.48, -0.13, -4.07, 3.88, -0.02, -3.92, 3.92, 0.04, -3.79, 3.54, -0.13, -4.07, 3.88, -0.02, -3.92, 3.86, 0.04, -4.0, 3.54, -0.13, -4.07, 3.88, -0.02, -3.93, 3.86, 0.01, -3.78, 3.71, -0.13, -4.07, 3.88, -0.02, -3.9, 3.92, 0.02, -3.96, 3.65, -0.13, -4.07, 3.88, -0.02, -3.9, 3.91, 0.02, -4.0, 3.65], "structure": {"cell_A": [[5.633, 3.983, 0.0], [-5.633, 7.966, 0.0], [0.0, 0.0, 38.4]], "symbols": "Co Al Co Al Co Al Co Al Co Al Co Al Co Al Co Al Co Al Co Al Co Al Co Al Co Al Co Al Co Al Co Al Co Al Co Al Co Al Co Al Co Al Co Al Co Al Co Al Co Al Co Al Co Al Co Al Co Al Co Al Co Al Co Al Co Al Co Al Co Al Co Al Au Mn Mn Au Mn Mn Au Mn Mn Au Mn Mn Au Mn Mn Au Mn Mn Au Mn Mn Au Mn Mn Au Mn Mn Au Mn Mn Au Mn Mn Au Mn Mn Au Mn Mn Au Mn Mn Au Mn Mn Au Mn Mn Au Mn Mn Au Mn Mn", "substrate_atoms": 72, "positions_from_the_learned_potential_A": [[-2.82, 5.98, 7.8], [-1.41, 3.99, 7.64], [2.82, 7.97, 9.74], [-1.41, 5.97, 9.69], [-2.82, 5.97, 11.7], [-1.41, 3.98, 11.69], [2.8, 7.97, 13.68], [-1.41, 5.97, 13.66], [-2.88, 5.96, 15.59], [-1.43, 3.97, 15.62], [-2.75, 3.92, 17.81], [-1.41, 5.97, 17.32], [2.82, 1.99, 7.8], [-1.41, 7.97, 7.64], [-2.82, 7.97, 9.74], [-1.41, 9.96, 9.69], [-2.82, 9.96, 11.7], [-1.41, 7.97, 11.69], [-2.83, 7.96, 13.67], [-1.39, 9.96, 13.68], [-2.83, 9.94, 15.6], [-1.39, 7.98, 15.62], [-2.79, 7.95, 17.6], [-1.51, 9.93, 17.55], [0.0, 1.99, 7.8], [-4.22, 7.97, 7.64], [0.0, 11.95, 9.74], [1.41, 1.99, 9.69], [0.0, 1.99, 11.7], [-4.23, 7.97, 11.69], [5.63, 3.99, 13.69], [1.41, 1.99, 13.65], [0.02, 2.01, 15.6], [-4.25, 7.96, 15.7], [-0.02, 11.94, 17.8], [1.41, 1.99, 17.59], [0.0, 5.98, 7.8], [1.41, 3.99, 7.64], [0.0, 3.98, 9.74], [1.41, 5.97, 9.69], [0.0, 5.97, 11.7], [1.41, 3.98, 11.69], [0.01, 3.98, 13.67], [1.43, 5.97, 13.66], [0.06, 5.98, 15.59], [1.43, 3.99, 15.7], [-0.03, 3.99, 17.59], [1.28, 5.93, 17.97], [0.0, 9.96, 7.8], [1.41, 7.97, 7.64], [0.0, 7.97, 9.74], [1.41, 9.96, 9.69], [0.0, 9.96, 11.7], [1.41, 7.97, 11.69], [0.02, 7.97, 13.68], [1.39, 9.96, 13.66], [0.02, 9.97, 15.69], [1.41, 7.96, 15.8], [-0.07, 8.02, 17.81], [-4.1, 6.02, 17.97], [2.82, 5.98, 7.8], [4.23, 3.99, 7.64], [2.82, 3.98, 9.74], [4.22, 5.97, 9.69], [2.82, 5.97, 11.7], [4.22, 3.98, 11.69], [2.82, 3.98, 13.69], [4.21, 5.97, 13.68], [2.79, 5.97, 15.69], [4.22, 3.98, 15.72], [2.83, 4.0, 17.8], [-1.3, 2.02, 17.55], [1.4, 7.96, 30.76], [-0.94, 8.29, 29.35], [1.4, 7.96, 28.0], [-0.94, 8.29, 26.59], [1.4, 7.96, 25.19], [-1.88, 3.65, 23.83], [1.4, 7.96, 22.43], [-0.94, 8.29, 21.02], [1.4, 7.96, 19.67], [3.28, 5.31, 30.76], [0.93, 5.64, 29.35], [3.28, 5.31, 28.0], [0.93, 5.64, 26.59], [3.28, 5.31, 25.19], [-0.0, 0.99, 23.83], [3.28, 5.31, 22.43], [0.93, 5.64, 21.02], [3.28, 5.31, 19.67], [-0.47, 10.62, 30.76], [2.81, 2.98, 29.35], [-0.47, 10.62, 28.0], [2.81, 2.98, 26.59], [-0.47, 10.62, 25.19], [-3.76, 6.3, 23.83], [-0.47, 10.62, 22.43], [2.81, 2.98, 21.02], [-0.47, 10.62, 19.67], [-1.41, 5.97, 30.76], [-3.76, 6.3, 29.35], [-1.41, 5.97, 28.0], [-3.76, 6.3, 26.59], [-1.41, 5.97, 25.19], [0.93, 5.64, 23.83], [-1.41, 5.97, 22.43], [-3.76, 6.3, 21.02], [-1.41, 5.97, 19.67], [0.46, 3.32, 30.76], [-1.88, 3.65, 29.35], [0.46, 3.32, 28.0], [-1.88, 3.65, 26.59], [0.46, 3.32, 25.19], [2.81, 2.98, 23.83], [0.46, 3.32, 22.43], [-1.88, 3.65, 21.02], [0.46, 3.32, 19.67], [-3.29, 8.63, 30.76], [-0.0, 0.99, 29.35], [-3.29, 8.63, 28.0], [-0.0, 0.99, 26.59], [-3.29, 8.63, 25.19], [-0.94, 8.29, 23.83], [-3.29, 8.63, 22.43], [-0.0, 0.99, 21.02], [-3.29, 8.63, 19.67]], "relaxed_positions_A": [[-2.82, 5.98, 7.8], [-1.41, 3.99, 7.64], [2.82, 7.97, 9.74], [-1.41, 5.97, 9.69], [-2.82, 5.97, 11.7], [-1.41, 3.98, 11.69], [2.8, 7.97, 13.69], [-1.41, 5.97, 13.68], [-2.86, 5.97, 15.63], [-1.44, 3.98, 15.66], [-2.71, 3.97, 17.87], [-1.41, 5.97, 17.42], [2.82, 1.99, 7.8], [-1.41, 7.97, 7.64], [-2.82, 7.97, 9.74], [-1.41, 9.96, 9.69], [-2.82, 9.96, 11.7], [-1.41, 7.97, 11.69], [-2.82, 7.97, 13.68], [-1.4, 9.96, 13.7], [-2.81, 9.95, 15.66], [-1.37, 7.97, 15.66], [-2.8, 7.94, 17.55], [-1.48, 9.94, 17.68], [0.0, 1.99, 7.8], [-4.22, 7.97, 7.64], [0.0, 11.95, 9.74], [1.41, 1.99, 9.69], [0.0, 1.99, 11.7], [-4.23, 7.97, 11.69], [5.62, 3.99, 13.69], [1.41, 1.99, 13.68], [-0.0, 2.0, 15.66], [-4.25, 7.96, 15.7], [0.03, 11.95, 17.82], [1.41, 1.99, 17.68], [0.0, 5.98, 7.8], [1.41, 3.99, 7.64], [0.0, 3.98, 9.74], [1.41, 5.97, 9.69], [0.0, 5.97, 11.7], [1.41, 3.98, 11.69], [0.01, 3.98, 13.68], [1.43, 5.97, 13.68], [0.05, 5.98, 15.63], [1.44, 3.98, 15.69], [-0.01, 4.0, 17.55], [1.34, 5.97, 17.87], [0.0, 9.96, 7.8], [1.41, 7.97, 7.64], [0.0, 7.97, 9.74], [1.41, 9.96, 9.69], [0.0, 9.96, 11.7], [1.41, 7.97, 11.69], [0.02, 7.96, 13.69], [1.39, 9.96, 13.68], [0.01, 9.96, 15.71], [1.41, 7.97, 15.81], [-0.1, 7.98, 17.87], [-4.16, 5.97, 17.87], [2.82, 5.98, 7.8], [4.23, 3.99, 7.64], [2.82, 3.98, 9.74], [4.22, 5.97, 9.69], [2.82, 5.97, 11.7], [4.22, 3.98, 11.69], [2.83, 3.98, 13.69], [4.22, 5.97, 13.69], [2.81, 5.97, 15.71], [4.23, 3.98, 15.75], [2.79, 3.98, 17.81], [-1.34, 2.01, 17.68], [1.41, 7.96, 30.78], [-0.94, 8.29, 29.37], [1.41, 7.96, 28.02], [-0.94, 8.29, 26.61], [1.41, 7.96, 25.21], [-1.87, 3.62, 23.82], [1.41, 7.96, 22.5], [-0.95, 8.33, 21.0], [1.41, 7.96, 19.78], [3.29, 5.3, 30.78], [0.94, 5.64, 29.37], [3.29, 5.3, 28.02], [0.94, 5.64, 26.61], [3.29, 5.3, 25.21], [0.01, 1.02, 23.83], [3.29, 5.25, 22.46], [0.92, 5.72, 21.11], [3.1, 5.22, 19.81], [-0.47, 10.62, 30.78], [2.82, 2.98, 29.37], [-0.47, 10.62, 28.02], [2.82, 2.98, 26.61], [-0.47, 10.62, 25.21], [-3.77, 6.3, 23.86], [-0.48, 10.67, 22.46], [2.83, 2.85, 20.92], [-0.28, 10.69, 19.81], [-1.41, 5.97, 30.78], [-3.76, 6.3, 29.37], [-1.41, 5.97, 28.02], [-3.76, 6.3, 26.61], [-1.41, 5.97, 25.21], [0.95, 5.64, 23.86], [-1.41, 5.97, 22.49], [-3.74, 6.22, 21.11], [-1.41, 5.96, 19.8], [0.47, 3.31, 30.78], [-1.88, 3.64, 29.37], [0.47, 3.31, 28.02], [-1.88, 3.64, 26.61], [0.47, 3.31, 25.21], [2.81, 2.95, 23.83], [0.5, 3.34, 22.43], [-1.87, 3.61, 21.01], [0.55, 3.61, 19.7], [-3.29, 8.62, 30.78], [-0.0, 0.99, 29.37], [-3.29, 8.62, 28.02], [-0.0, 0.99, 26.61], [-3.29, 8.62, 25.21], [-0.95, 8.31, 23.82], [-3.32, 8.59, 22.43], [-0.01, 1.12, 20.92], [-3.38, 8.32, 19.7]], "largest_force_eV_per_A": 0.031}, "spins_of_the_non_magnet": ["from the spins that it had in the joined cell, CoAl's bare slab keeps up to 1.1 µB on Co, by Hirshfeld's partition, and 0.2 µB in all, and lies 0.28 J/m² below its state with no spin", "from that slab's spins, the joined cell gains next to nothing"], "notes_on_the_results": {"warnings": ["The atoms weren't relaxed again with those spins, and only a few collinear starts were tried. r²SCAN often favours magnetism too much, and the real crystal may have none.", "These values can't be compared with those of a calculation that gives CoAl no spin.", "The comparison with measurements was made on an earlier build than these single points, and wasn't repeated on theirs."], "why_null": "Values of bare_work_function_eV and contact_potential_eV that aren't known to be sound are left out."}, "run_times": ["structure search with the learned potential PET-MAD and D3 (126 atoms): 102 s on 16 vCPUs (AMD EPYC).", "r²SCAN+rVV10 relaxation of a slab in our DFT code (126 atoms): 11,910 s on 16 vCPUs (Intel Xeon).", "r²SCAN+rVV10 relaxation of a slab in our DFT code, 5 runs (54 to 126 atoms): 32 to 2,852 s each on 16 vCPUs (AMD EPYC, Intel Xeon).", "r²SCAN+rVV10 single point of a slab in our DFT code (126 atoms): 922 s on 60 vCPUs (AMD EPYC).", "r²SCAN+rVV10 single point of a slab in our DFT code, 3 runs (54 to 72 atoms): 42 to 203 s each on 16 vCPUs (AMD EPYC, Intel Xeon).", "r²SCAN+rVV10 single point of a slab in our DFT code, with no result: 14,313 s on 60 vCPUs (AMD EPYC).", "r²SCAN+rVV10 single point of a slab in our DFT code (72 atoms): 80 s on 8 vCPUs (Intel Xeon).", "r²SCAN+rVV10 single point of a slab, with spin, in our DFT code, 3 runs (54 to 72 atoms): 62 to 192 s each on 16 vCPUs (AMD EPYC).", "r²SCAN+rVV10 single point of a slab, with spin, in our DFT code, 3 runs (126 atoms): 504 to 1,541 s each on 32 vCPUs (AMD EPYC, Intel Xeon)."]}